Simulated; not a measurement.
{"formula": "Ba8Mg2In", "space_group": "C2/m", "property": "a calculation that gave no result", "of": {"calculation": "the spins' linear response", "settings": {"transition": "Curie", "functional": "r2SCAN"}}, "method": {"name": "the spins' linear response, for the crystal as relaxed in r²SCAN", "program": "dft"}, "caution": "The crystal's structure or ground state is in some doubt; see the notes after the results.", "structure": {"cell": {"a": 22.038, "b": 6.257, "c": 8.575, "beta": 108.35}, "sites": [["Ba", "4i", 0.0933, 0, 0.4321], ["Ba", "4i", 0.1574, 0, 0.9538], ["Ba", "4i", 0.2962, 0, 0.703], ["Ba", "4i", 0.4765, 0, 0.2049], ["Mg", "4i", 0.3167, 0, 0.2908], ["In", "2a", 0, 0, 0]], "relaxed_in": "r²SCAN", "starting_structure": "a calculated one from the Alexandria database"}, "ground_state": {"method": "r²SCAN", "program": "dft", "energy_above_hull_meV_per_atom": 25, "magnetic_order": "ferrimagnetic", "kind_of_order_is_decided_in_this_method": false}, "notes_on_the_results": {"notes": ["The calculation in r²SCAN gave no ordering temperature. The order doesn't hold on the finer mesh, since some of its spins turn over, so there are no values.", "The remaining notes are on the crystal's structure and ground state.", "The magnetic order is undecided, since the lowest states are too close to rank with confidence. DFT often gives a metal weak moments that the real one lacks, so this one's may not be real."]}, "run_times": {"this_calculation": ["r²SCAN single point (11 atoms, 36 k-points, spin-polarised, light settings): 33 s on 4 vCPUs (AMD EPYC).", "r²SCAN single point with exchange couplings (11 atoms, 225 k-points, spin-polarised): 74 min on 16 vCPUs (AMD EPYC).", "Together these used 20 vCPU-hours."]}}